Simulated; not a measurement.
{"formula": "Mg3As2", "space_group": "Ia-3", "property": "self-trapping of a carrier as a small polaron", "of": {"carrier": "electron"}, "method": {"name": "r²SCAN supercell at one k-point, searched from several distortions in PBEsol, with the carrier's self-interaction avoided by taking its energy from an orbital of the distorted, neutral cell and its forces from a run with a twentieth of it", "program": "VASP 6.6.1, with our DFT code for the permittivities", "known_error": "In 34 cases in oxides and halides, of which only three were free holes, it agreed with measurement on whether a carrier traps itself."}, "notes": ["A starting distortion around a single atom was calculated for Mg, and for no other element.", "The remaining notes are on the crystal's structure and ground state.", "The gap in r²SCAN is typically 20 to 30% too narrow, by our tests."], "values": {"trapping_energy_eV": 0.0}, "structure": {"cell": {"a": 12.362}, "sites": [["Mg", "48e", 0.105, 0.1357, 0.6295], ["As", "8a", 0, 0, 0], ["As", "24d", 0.2722, 0, 0.25]], "relaxed_in": "r²SCAN", "starting_structure": "a calculated one from the Materials Project"}, "ground_state": {"method": "r²SCAN", "program": "our DFT code", "energy_above_hull_meV_per_atom": 0, "magnetic_order": "none"}, "notes_on_the_results": {"notes": ["The supercell has 80 atoms, and its images lie 12.4 Å apart. In that cell, at one mean-value k-point, away from Γ, VASP relaxed two starting distortions with PBEsol, in which none bound the electron, and then the likeliest of them with r²SCAN. In r²SCAN, at that k-point, the undistorted cell's lowest empty orbital is 57% on Mg and 43% on As, counting only what lies within spheres about the atoms, which would miss much of it if it is s-like.", "No self-trapped electron was found. From the likeliest starting structure it spread too far to count as localised in both functionals, even when the forces that it exerts on the atoms were artificially increased. So the trapping energy is given as 0. A large polaron, wider than the cell, isn't ruled out."]}, "run_times": {"this_property": ["Our DFT code, r²SCAN single point (40 atoms, 3×3×3 k-mesh): 24 s on 4 vCPUs (Intel Xeon).", "Our DFT code, r²SCAN DFPT Γ-point phonons, permittivity and Born charges with their ground state (40 atoms, 3×3×3 k-mesh, further k-points of its own for the field's response): 2.6 min on 16 vCPUs (AMD EPYC)."]}}